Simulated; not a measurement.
{"formula": "Cu2CdGeS4", "space_group": "Pmn2_1", "property": "a calculation that gave no result", "of": "the paramagnet's gap, local moments and mass enhancement, from its d electrons' repulsion", "method": {"name": "DFT+DMFT, starting from the crystal as relaxed in r²SCAN", "program": "Quantum ESPRESSO 7.5", "settings": {"double_counting": "fixed", "kelvin": 600, "anion_u": true}, "in_general": "Dynamical mean-field theory solves open d shells' density–density repulsion by quantum Monte Carlo, without magnetic order, spin–orbit coupling or correlations between atoms. It starts from DFT, with a fixed U lowering anions' p levels. U is from linear response (±0.5 eV), and J 70% of the atom's. Gaps are mostly within 1 eV of measurement (Fe₂O₃'s is nearly doubled), γ within about threefold. Some Mott insulators stay metallic. Its bands are r²SCAN's, or PBEsol's if that loop fails, lets a d count run away or loses a high spin. In our tests its gaps on r²SCAN's and PBEsol's bands differed by up to about 0.8 eV, either way. On r²SCAN's its γ was lower in 9 of 10 metals, typically by 15%, and so further below measurement in 8. On r²SCAN's bands over a third of the high-spin oxides of Mn, Fe and Co didn't settle, and so got no values. On PBEsol's, the fluoride MnF₂'s gap is 2 to 4 eV too narrow. Quantum ESPRESSO gives the bands and U. TRIQS gives the orbitals and lattice sums, and w2dynamics the Monte Carlo, which TRIQS repeats. Our own scripts run the loop, fit the self-energy, and derive gaps, masses and γ."}, "notes": ["Its times may leave out other runs that it had begun."], "structure": {"cell": {"a": 7.698, "b": 6.536, "c": 6.293}, "sites": [["Cu", "4b", 0.2494, 0.172, 0], ["Cd", "2a", 0, 0.3423, 0.498], ["Ge", "2a", 0, 0.6776, 0.9958], ["S", "2a", 0, 0.3451, 0.9027], ["S", "2a", 0, 0.7047, 0.3523], ["S", "4b", 0.2304, 0.8449, 0.863]], "relaxed_in": "r²SCAN", "starting_structure": "a measured one from the Crystallography Open Database"}, "notes_on_the_results": {"notes": ["In PBEsol without spin, the d shell of Cu has under 0.25 states in the nearest 1.5 eV of the filled bands or of the empty ones. That is this method's cut-off, so it finds no open shell to correlate."]}, "run_times": {"this_calculation": ["Quantum ESPRESSO, PBEsol ground state with its orbital projections (16 atoms): 33 s on 16 vCPUs (Intel Xeon)."]}}